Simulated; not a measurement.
{"formula": "Cs2NiIrO6", "space_group": "P-3m1", "property": "Bader charges", "method": {"name": "r²SCAN+U (U = 2.4 eV on Ni), with Bader's analysis of the density", "program": "our DFT code", "known_error": "In our tests on over 100 crystals, our DFT code's and VASP's mean charges of an element differed by 0.01 e in the median, and by about 0.3 e at most, in perchlorates, where our DFT code's match a calculation with all the electrons."}, "notes": ["A Bader charge is not an oxidation state: in a salt it's usually smaller, and in an alloy it also counts how the atoms share the space.", "Our own script averages the atoms' charges, and gives any maximum of the density on a bond between two like atoms of a non-metal or metalloid to those atoms.", "The values leave out spin–orbit coupling.", "The remaining notes are on the crystal's structure and ground state.", "With spin–orbit coupling a gap in r²SCAN+U is usually too narrow, so it needn't be nearer the real one than the gap without.", "The magnetic orders were compared without spin–orbit coupling, which is strong on Ir, and can change which is lowest.", "r²SCAN+U can choose the wrong magnetic order, or give one to a crystal that really has none."], "caution": "The crystal's structure or ground state is in some doubt; see the notes after the results.", "structure": {"cell": {"a": 6.36, "c": 5.03}, "sites": [["Cs", "2d", "1/3", "2/3", 0.2257], ["Ni", "1a", 0, 0, 0], ["Ir", "1b", 0, 0, 0.5], ["O", "6i", 0.1308, 0.8692, 0.7561]], "relaxed_in": "r²SCAN+U (U = 2.4 eV on Ni)", "starting_structure": "a calculated one from the Alexandria database"}, "values": {"mean_charges_e": {"Cs": 0.91, "Ni": 1.46, "Ir": 2.17, "O": -0.91}, "mean_basin_volumes_Å3": {"Cs": 34.5, "Ni": 7.0, "Ir": 11.1, "O": 14.8}}, "ground_state": {"method": "r²SCAN+U", "program": "our DFT code", "energy_above_hull_meV_per_atom": 66, "magnetic_order": "antiferromagnetic"}, "notes_on_the_results": {"notes": ["The remaining notes are on the crystal's structure and ground state.", "The crystal has moments on Ir, which has no U, and in our tests on such compounds the gap in r²SCAN+U was typically a third of HSE06's."]}, "run_times": {"this_property": ["Our DFT code, r²SCAN+U single point with Bader charges (20 atoms, 135 k-points, spin-polarised): 49 s on 16 vCPUs (Intel Xeon)."]}}